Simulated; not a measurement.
{"material": "amorphous SiO₂/largely crystalline HfO₂ with an oxide layer of 50% In and 50% Ti", "family": "dipole layers between amorphous silica and largely crystalline hafnia", "design": {"dopant": "In", "codopant": "Ti", "share": 50}, "added_cations_1e14_per_cm2": {"In": 3.63, "Ti": 3.63}, "method": "Learned potentials made this structure. NEP89 quenched the two films, and PET-MAD relaxed them, and then, with every mass set to 25 u, melted the middle of the stack at 5000 K, held it at 3200 K for 4.5 ps, cooled it to 1400 K in 9 ps and then to 100 K, and relaxed it. r²SCAN at 500 eV (PAW, Γ point, dipole correction) then relaxed it for up to 12 steps, towards 0.12 eV/Å. Atoms tagged 0 stayed where the potentials put them, and those tagged 2 moved as one body. The undoped stacks' and crystalline oxides' values were calculated beforehand in the DFT code, with the same PAW files. A threshold shift is the vacuum step of a blank, which is the same stack with a layer of HfO₂, less this stack's.", "check_against_measurements": "This method missed its check: for six elements, differences between mean shifts were 0.32 V off, where 0.25 was allowed and predicting no change gives 0.44. That supports a large change's direction, and not its size. The other quantities are unchecked. No measured shift was compared for In. Measured with Ti alone, in other stacks: about +0.25 V for 1 nm of its oxide (Maeng et al., Applied Physics Letters 96, 082905, 2010).", "limits": "There is no silicon channel, gate metal or fixed charge, and the layer was put at the interface by hand. The potentials have no explicit long-range electrostatics. PET-MAD's energies favour large dipoles more than r²SCAN's do, so it probably exaggerates differences between layers. The slab's free faces can set its gap. The melt's height is fixed by an assumed volume for each oxide, which the added thickness mostly repeats.", "note": "This is one small glass. Its step scatters from glass to glass by 0.6 to 1.2 V, depending on the layer, so only the mean of many is a prediction. A state's shares are as the DFT code divides it among the atoms, and another division would give other shares.", "zero_of_the_shifts": "The blank only adds HfO₂ to HfO₂, which should shift nothing, yet its vacuum step lies 0.26 ± 0.05 V from that of the stack with no layer, for an unknown cause. So the zero of these shifts is unsure by about that much, and those from the blank were mostly more negative than the measured ones. This layer's mean shift is negative from the blank and positive from the stack with no layer, so the calculation doesn't show which way it moves a threshold.", "threshold_shift_of_all_cells_V": {"mean": -0.048, "standard_error": 0.059, "cells": 126, "mean_from_the_stack_with_no_layer": 0.223}, "r2SCAN": {"vacuum_step_hafnia_less_silica_eV": -1.606, "slab_gap_eV": 3.379, "highest_filled_state_shares": {"O": 0.95, "Si": 0.02, "Hf": 0.01, "Ti": 0.02, "In": 0.0}, "lowest_empty_state_shares": {"O": 0.22, "Si": 0.01, "Hf": 0.02, "Ti": 0.71, "In": 0.04}, "threshold_shift_V": 0.461, "largest_force_left_eV_per_angstrom": 0.099, "dopants": {"In": {"effective_coordination_number": 4.86, "oxygen_bond_angstrom": 2.14, "share_of_its_oxygens_on_Si": 0.13, "share_of_its_oxygens_on_Hf": 0.67}, "Ti": {"effective_coordination_number": 4.0, "oxygen_bond_angstrom": 1.86, "share_of_its_oxygens_on_Si": 0.12, "share_of_its_oxygens_on_Hf": 0.69}}, "Si_O_Si_bridges": 45, "oxygens_on_one_Si": 6, "O_O_bonds": 0}, "structure_from_the_learned_potentials": {"cell_angstrom": [10.5, 10.5, 29.0], "elements": "O O O O O O O O O Si O O Si Si O Si Si Si O O O O O O O Si O O O O O Si O O O O O O O O O O Si Si Si O Si O O O Si O O O Si Si O O Si Si Si O Si O Si Si O O Si O Si Si O Hf O O Hf Hf Hf O O Hf Hf O O O O Hf O O O O Hf Hf Hf Hf Hf O O O O Hf Hf O O O Hf O Hf O O O Hf Hf O O Hf O O Hf O Hf O O O Hf Hf O O O O O O Hf O O O O O O O O O O Ti O O O O In O O O Ti O O In Ti In O O Ti O O In O", "tags": "0110111011010100010100100010011100100001110011011111110100010000010011112111221212211112112211111122211222221222112122222212122111112212221211111111111111111111111111", "positions_angstrom": [[2.528, 2.356, 7.81], [2.838, 8.399, 10.971], [9.253, 0.583, 10.479], [9.384, 2.866, 5.537], [4.268, 2.762, 15.468], [0.418, 2.732, 12.769], [8.967, 0.57, 15.186], [5.701, 1.542, 8.195], [4.761, 1.776, 10.569], [2.311, 8.728, 9.464], [9.777, 0.232, 5.807], [2.832, 3.592, 12.473], [1.121, 2.605, 8.584], [9.382, 3.057, 13.111], [4.651, 5.591, 5.267], [5.046, 5.304, 8.421], [5.757, 1.38, 6.582], [9.81, 9.716, 9.808], [10.267, 6.33, 7.622], [7.322, 2.334, 10.111], [6.161, 8.542, 7.925], [0.676, 4.146, 8.427], [4.566, 7.551, 12.626], [8.3, 8.687, 6.255], [2.06, 7.514, 8.408], [2.782, 2.344, 6.191], [4.26, 10.289, 12.324], [6.246, 7.569, 5.482], [6.214, 5.723, 7.39], [8.931, 8.57, 10.533], [0.955, 9.584, 9.782], [9.84, 5.414, 11.386], [2.756, 3.814, 5.503], [6.211, 10.37, 6.108], [6.824, 4.774, 15.972], [10.495, 1.789, 7.742], [9.468, 9.701, 8.261], [2.093, 6.323, 6.098], [4.251, 1.66, 5.969], [3.694, 9.252, 8.718], [1.394, 2.486, 10.232], [5.442, 8.808, 10.51], [6.706, 8.83, 6.428], [8.045, 3.649, 6.123], [4.266, 8.806, 11.639], [8.916, 3.45, 18.071], [3.29, 5.213, 6.086], [8.666, 9.083, 13.151], [8.808, 3.375, 14.617], [4.745, 6.703, 9.206], [5.203, 1.103, 11.997], [5.481, 4.035, 9.318], [5.905, 5.283, 13.46], [8.931, 4.484, 12.409], [1.117, 7.121, 7.137], [7.951, 1.257, 11.165], [1.428, 1.684, 5.542], [7.371, 4.934, 5.295], [9.78, 4.975, 8.389], [1.456, 3.364, 11.652], [6.162, 5.963, 5.784], [6.855, 2.518, 6.147], [9.676, 9.382, 6.69], [8.59, 4.231, 7.563], [10.389, 1.69, 6.111], [5.028, 8.315, 9.028], [3.717, 4.89, 7.616], [0.492, 8.458, 6.445], [5.949, 6.936, 13.18], [9.236, 5.328, 9.878], [5.798, 2.45, 9.526], [8.619, 7.978, 12.026], [3.597, 9.078, 23.733], [3.662, 4.19, 18.52], [2.148, 5.58, 18.015], [5.467, 8.364, 17.959], [1.848, 2.677, 23.303], [1.848, 7.926, 23.3], [0.384, 3.985, 17.722], [7.1, 6.637, 23.669], [0.233, 2.839, 19.618], [3.597, 5.262, 22.202], [5.348, 7.925, 23.301], [5.23, 2.328, 13.042], [8.311, 6.067, 17.772], [5.894, 0.238, 15.266], [7.101, 2.762, 19.646], [0.101, 0.012, 22.202], [1.55, 8.442, 18.776], [0.097, 5.836, 19.954], [0.096, 3.828, 23.726], [5.347, 9.392, 21.913], [1.905, 1.593, 19.549], [5.361, 1.617, 19.592], [5.431, 6.927, 19.593], [0.176, 9.694, 17.982], [7.024, 4.201, 18.047], [7.05, 5.395, 19.956], [0.099, 6.638, 23.669], [3.599, 1.388, 23.675], [1.848, 4.141, 21.911], [4.224, 3.889, 13.886], [3.538, 9.393, 18.314], [8.85, 9.396, 21.909], [1.85, 1.415, 21.721], [8.851, 6.667, 21.715], [8.848, 2.675, 23.296], [0.099, 9.08, 23.727], [8.944, 1.823, 19.586], [7.095, 3.826, 23.722], [5.345, 1.413, 21.715], [7.099, 1.386, 23.666], [8.714, 6.743, 19.645], [1.966, 6.76, 19.665], [5.348, 6.664, 21.717], [0.134, 0.286, 19.98], [5.346, 2.676, 23.296], [8.847, 4.145, 21.908], [8.854, 1.416, 21.713], [0.097, 5.261, 22.201], [1.85, 6.663, 21.717], [7.098, 0.01, 22.2], [5.244, 3.082, 18.02], [3.598, 3.829, 23.728], [3.248, 8.167, 16.618], [7.097, 5.262, 22.2], [3.598, 0.011, 22.206], [7.983, 8.568, 16.528], [6.168, 7.65, 14.632], [3.713, 7.972, 19.784], [3.646, 5.473, 20.111], [3.594, 0.195, 20.048], [1.851, 9.39, 21.909], [8.849, 7.928, 23.297], [7.065, 0.278, 19.954], [3.598, 6.636, 23.672], [0.098, 1.387, 23.672], [5.346, 4.143, 21.906], [3.647, 2.761, 19.979], [7.098, 9.078, 23.726], [2.157, 3.004, 17.981], [4.939, 0.518, 17.859], [8.65, 6.402, 14.792], [1.935, 0.277, 17.94], [9.188, 7.093, 16.414], [0.199, 8.267, 16.403], [9.034, 0.632, 17.898], [0.108, 5.616, 16.458], [8.46, 1.919, 12.525], [7.33, 9.402, 18.383], [5.22, 5.663, 17.949], [6.68, 0.411, 11.727], [9.348, 8.439, 18.831], [7.668, 4.944, 14.492], [7.188, 7.162, 12.156], [3.536, 5.641, 15.178], [7.527, 9.598, 14.739], [8.956, 1.91, 16.243], [4.974, 6.987, 16.221], [7.092, 7.96, 19.955], [0.846, 4.843, 11.326], [5.44, 1.58, 16.302], [0.148, 2.59, 16.381], [7.112, 2.298, 16.646], [1.856, 6.713, 16.145], [9.806, 6.853, 12.079]]}, "structure_after_r2SCAN": {"cell_angstrom": [10.5, 10.5, 29.0], "elements": "O O O O O O O O O Si O O Si Si O Si Si Si O O O O O O O Si O O O O O Si O O O O O O O O O O Si Si Si O Si O O O Si O O O Si Si O O Si Si Si O Si O Si Si O O Si O Si Si O Hf O O Hf Hf Hf O O Hf Hf O O O O Hf O O O O Hf Hf Hf Hf Hf O O O O Hf Hf O O O Hf O Hf O O O Hf Hf O O Hf O O Hf O Hf O O O Hf Hf O O O O O O Hf O O O O O O O O O O Ti O O O O In O O O Ti O O In Ti In O O Ti O O In O", "tags": "0110111011010100010100100010011100100001110011011111110100010000010011112111221212211112112211111122211222221222112122222212122111112212221211111111111111111111111111", "positions_angstrom": [[2.528, 2.356, 7.81], [2.917, 8.311, 10.988], [9.318, 0.514, 10.454], [9.384, 2.866, 5.537], [4.625, 2.586, 15.47], [0.578, 2.536, 12.708], [9.367, 0.355, 14.996], [5.701, 1.542, 8.195], [4.823, 1.702, 10.578], [2.363, 8.686, 9.493], [9.777, 0.232, 5.807], [3.001, 3.413, 12.457], [1.121, 2.605, 8.584], [9.558, 2.871, 13.062], [4.651, 5.591, 5.267], [5.046, 5.304, 8.421], [5.757, 1.38, 6.582], [9.888, 9.662, 9.784], [10.267, 6.33, 7.622], [7.36, 2.299, 10.099], [6.161, 8.542, 7.925], [0.676, 4.146, 8.427], [4.748, 7.421, 12.6], [8.3, 8.687, 6.255], [2.06, 7.514, 8.408], [2.782, 2.344, 6.191], [4.364, 10.173, 12.333], [6.246, 7.569, 5.482], [6.214, 5.723, 7.39], [9.082, 8.428, 10.431], [1.027, 9.568, 9.784], [10.006, 5.281, 11.377], [2.756, 3.814, 5.503], [6.211, 10.37, 6.108], [7.041, 4.528, 15.833], [10.495, 1.789, 7.742], [9.468, 9.701, 8.261], [2.093, 6.323, 6.098], [4.251, 1.66, 5.969], [3.726, 9.236, 8.752], [1.456, 2.408, 10.197], [5.517, 8.736, 10.507], [6.706, 8.83, 6.428], [8.045, 3.649, 6.123], [4.364, 8.689, 11.652], [9.394, 3.113, 17.962], [3.29, 5.213, 6.086], [8.879, 8.956, 13.005], [9.066, 3.193, 14.583], [4.743, 6.687, 9.214], [5.322, 0.958, 11.955], [5.484, 4.018, 9.317], [6.126, 5.108, 13.331], [9.121, 4.331, 12.4], [1.117, 7.121, 7.137], [8.011, 1.19, 11.109], [1.428, 1.684, 5.542], [7.371, 4.934, 5.295], [9.78, 4.975, 8.389], [1.618, 3.224, 11.637], [6.162, 5.963, 5.784], [6.855, 2.518, 6.147], [9.676, 9.382, 6.69], [8.59, 4.231, 7.563], [10.389, 1.69, 6.111], [5.053, 8.29, 9.034], [3.717, 4.89, 7.616], [0.492, 8.458, 6.445], [6.153, 6.764, 13.069], [9.31, 5.247, 9.912], [5.824, 2.433, 9.532], [8.793, 7.833, 11.913], [4.092, 8.589, 23.571], [4.116, 3.764, 18.361], [2.636, 5.196, 17.833], [5.947, 7.957, 17.86], [2.343, 2.188, 23.141], [2.344, 7.437, 23.139], [0.852, 3.654, 17.618], [7.595, 6.148, 23.508], [0.706, 2.412, 19.493], [4.092, 4.773, 22.041], [5.843, 7.436, 23.14], [5.453, 2.158, 13.012], [8.654, 5.71, 17.601], [6.244, 0.077, 15.048], [7.586, 2.327, 19.482], [0.597, -0.477, 22.04], [2.021, 8.021, 18.612], [0.58, 5.372, 19.752], [0.591, 3.338, 23.565], [5.842, 8.903, 21.752], [2.38, 1.17, 19.401], [5.844, 1.19, 19.445], [5.914, 6.508, 19.47], [0.657, 9.308, 17.826], [7.484, 3.804, 17.881], [7.535, 4.952, 19.809], [0.594, 6.149, 23.507], [4.094, 0.898, 23.514], [2.344, 3.652, 21.749], [4.454, 3.692, 13.844], [4.02, 8.982, 18.172], [9.345, 8.907, 21.748], [2.345, 0.926, 21.559], [9.346, 6.178, 21.553], [9.343, 2.186, 23.134], [0.594, 8.59, 23.565], [9.426, 1.414, 19.443], [7.59, 3.337, 23.56], [5.84, 0.924, 21.553], [7.594, 0.897, 23.504], [9.191, 6.286, 19.477], [2.452, 6.338, 19.504], [5.843, 6.175, 21.556], [0.612, -0.174, 19.819], [5.841, 2.187, 23.134], [9.342, 3.655, 21.746], [9.349, 0.927, 21.552], [0.593, 4.772, 22.039], [2.346, 6.174, 21.556], [7.593, -0.479, 22.038], [5.719, 2.679, 17.92], [4.093, 3.34, 23.567], [3.734, 7.81, 16.485], [7.592, 4.772, 22.039], [4.093, -0.478, 22.045], [8.42, 8.313, 16.374], [6.482, 7.42, 14.526], [4.184, 7.533, 19.637], [4.107, 5.023, 19.961], [4.092, -0.249, 19.897], [2.346, 8.901, 21.747], [9.344, 7.439, 23.136], [7.562, -0.158, 19.808], [4.093, 6.147, 23.511], [0.594, 0.898, 23.511], [5.841, 3.654, 21.745], [4.117, 2.318, 19.823], [7.594, 8.588, 23.564], [2.587, 2.605, 17.861], [5.422, 0.138, 17.694], [8.976, 6.139, 14.739], [2.418, -0.125, 17.786], [9.608, 6.799, 16.333], [0.656, 7.977, 16.196], [9.562, 0.299, 17.725], [0.495, 5.364, 16.443], [8.529, 1.83, 12.48], [7.799, 8.978, 18.261], [5.643, 5.264, 17.838], [6.781, 0.275, 11.623], [9.83, 7.951, 18.578], [7.922, 4.753, 14.368], [7.366, 7.014, 12.023], [3.866, 5.364, 15.044], [7.863, 9.388, 14.661], [9.41, 1.643, 16.106], [5.421, 6.572, 16.125], [7.602, 7.522, 19.834], [1.011, 4.715, 11.339], [5.828, 1.343, 16.18], [0.589, 2.38, 16.17], [7.555, 2.017, 16.508], [2.254, 6.445, 16.006], [9.99, 6.73, 12.036]]}, "run_times": ["melt and quench of 2 cells with the learned potential PET-MAD, 64 runs (166 atoms): 2,006 to 6,057 s each on 4 vCPUs (AMD EPYC, Intel Xeon).", "r²SCAN relaxation, 127 runs (166 atoms): 87 to 971 s each on 16 vCPUs (AMD EPYC, Intel Xeon).", "HSE06 single point, 4 runs (166 atoms): 554 to 1,938 s each on 16 vCPUs (AMD EPYC, Intel Xeon)."]}